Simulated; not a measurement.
{"formula": "NaTl2CeI6", "space_group": "R3", "property": "relaxed structure and formation energy", "method": {"name": "r²SCAN+U (U = 1 eV on Ce)", "program": "dft", "known_error": "On oxides and halides of Ce and uranium in our tests, it missed measured formation enthalpies by 0.04 eV per atom on average."}, "notes": ["A learned potential took the relaxation's first steps, and DFT finished it. No distortion of lower symmetry was looked for, except any that an order of spins or orbitals brings, so the crystal may be unstable against one.", "The values with spin–orbit coupling rest on a further run, with no atom moved and the spins started along c. All the others leave it out.", "The hull is built from a list of measured and predicted phases of these elements, in the same method. Most of those were relaxed by a learned potential and then loosely by DFT, which in a few left the potential's cell as it was.", "The energies of the metals with a U, and of O₂, F₂ and Cl₂, each have a shift that is fitted to measured formation enthalpies.", "A label such as Tl1 counts that element's sites, in the structure's order.", "The formation energy is relative to bcc Na, hcp Tl, Ce's fitted energy and solid I₂.", "Our list of phases has no other structure of this formula, so none was compared.", "The electrons with a U may settle in several states, and this is the lowest that a search found in this cell. The moment on Ce is the spin alone, without the orbital moment, which opposes the spin and is usually larger.", "The formation energy isn't corrected for spin–orbit coupling.", "In our tests on UO₂, CeO₂ and CeF₃, the gap in r²SCAN+U was about 1 to 3 eV too narrow (against the measured gaps in Chen and Kaltsoyannis, J. Phys. Chem. C 126, 11426, 2022; Lukens et al., Chemical Science, 2023; and Itoh et al., Journal of Luminescence, 2009).", "r²SCAN+U can choose the wrong magnetic order, or give one to a crystal that really has none."], "caution": "Some of these results are doubtful; see the notes after them.", "structure": {"cell": {"a": 8.524, "c": 21.623}, "sites": [["Na", "3a", 0, 0, 0], ["Tl", "3a", 0, 0, 0.2043], ["Tl", "3a", 0, 0, 0.7098], ["Ce", "3a", 0, 0, 0.5041], ["I", "9b", 0.004, 0.3987, 0.7587], ["I", "9b", 0.0182, 0.6201, 0.2598]], "relaxed_in": "r²SCAN+U (U = 1 eV on Ce)", "before_relaxation": {"source": "a calculated one from the Alexandria database", "space_group": "R3", "cell": {"a": 8.555, "c": 21.971}, "sites": [["Na", "3a", 0, 0, 0], ["Tl", "3a", 0, 0, 0.2022], ["Tl", "3a", 0, 0, 0.7077], ["Ce", "3a", 0, 0, 0.5046], ["I", "9b", 0.0014, 0.3962, 0.7599], ["I", "9b", 0.0209, 0.6227, 0.2594]]}}, "values": {"formation_energy_eV_per_atom": -1.28, "energy_above_hull_meV_per_atom": 31, "band_gap_eV": 2.1, "gap_is_direct": true, "least_direct_gap_eV": 2.1, "density_g_per_cm3": 4.88, "volume_Å3_per_atom": 45.35, "magnetic_order": "ferromagnetic", "kind_of_order_is_decided_in_this_method": false, "net_moment_μB_per_formula_unit": 1.0, "band_gap_with_spin_orbit_eV": 2.03, "dimensions_of_bonding": 3, "is_polar": true, "nearest_neighbours_Å": {"Ce–I": 3.14, "Na–I": 3.19, "Tl–I": 3.53}, "neighbours": {"Na": "6 I (3 at 3.19 and 3 at 3.26 Å) [NaI₆ octahedron, angles 87 to 97°]", "Tl1": "6 I (3 at 3.53 and 3 at 3.55 Å) [TlI₆ octahedron, angles 77 to 109°]", "Tl2": "6 I (3 at 3.54 and 3 at 3.56 Å)", "Ce": "6 I (3 at 3.14 and 3 at 3.16 Å) [CeI₆ octahedron, angles 87 to 93°]", "I1": "1 Ce at 3.14 Å, 1 Na at 3.26 Å and 2 Tl at 3.54 and 3.55 Å", "I2": "1 Ce at 3.16 Å, 1 Na at 3.19 Å and 2 Tl at 3.53 and 3.56 Å"}, "lowest_mixture_of_other_formulas": [{"formula": "Tl2CeI5", "space_group": "Pnma", "share_of_atoms": 0.8, "formation_energy_eV_per_atom": -1.268, "structure_is_from": "Alexandria"}, {"formula": "NaI", "space_group": "Fm-3m", "share_of_atoms": 0.2, "formation_energy_eV_per_atom": -1.484, "structure_is_from": "the Materials Project"}], "energy_above_that_mixture_meV_per_atom": 31}, "notes_on_the_results": {"notes": ["Through its 6 I, Na shares a face with 1 Tl, edges with 3 Tl, and corners with 3 Tl and 6 Ce. Through its 6 I, Tl1 shares a face with 1 Na, edges with 3 Ce, and corners with 3 Na and 6 Tl (Tl–I–Tl 117 to 121°). Through its 6 I, Tl2 shares a face with 1 Ce, edges with 3 Na, and corners with 6 Tl (Tl–I–Tl 117 to 121°) and 3 Ce. Through its 6 I, Ce shares a face with 1 Tl, edges with 3 Tl, and corners with 6 Na and 3 Tl.", "The magnetic order is undecided, since the lowest states are too close to rank with confidence. The spins lie 8.5 Å or more apart and hardly couple, so they would be paramagnetic at all but the lowest temperatures.", "Occupations of the f shells' natural orbitals, out of 1 for each spin, with U = 1 eV on Ce: Ce, majority 1.00, 0.04 × 3, 0.01 × 3 and minority 0.02 × 3, 0.01 × 3, 0.00.", "The band gap is direct, at the zone-boundary point k = (0.5, 0, 0.5). Both edges of the gap belong to the majority spin. The valence bands are as high at Γ, to within 0.01 eV. Here k is in the reciprocal axes of the conventional cell."]}, "run_times": {"relaxation_and_ground_state": ["The learned potential PET-MAD, first guess at the structure, which DFT may not use (10 atoms): 14 s on 4 vCPUs (AMD EPYC).", "r²SCAN+U single point, 8 runs: from 30 s (10 atoms, 16 k-points, spin-polarised, light settings) to 2.7 min (10 atoms, 3×3×3 k-mesh, spin-polarised) on 4 vCPUs (Intel Xeon), summing to 9.4 min.", "r²SCAN+U single point, 2 runs (20 atoms, 16 k-points, spin-polarised, light settings): 32 to 49 s each on 16 vCPUs (Intel Xeon).", "r²SCAN+U search for the lowest filling of the orbitals, 2 runs (10 atoms, 9 k-points, spin-polarised, light settings): 39 s to 1.9 min each on 4 vCPUs (Intel Xeon).", "r²SCAN+U relaxation, 3 runs (spin-polarised): from 2.2 min (10 atoms, 3×3×3 k-mesh, 7 steps) to 7.5 min (20 atoms, 49 k-points, 2 steps) on 16 vCPUs (Intel Xeon), summing to 13 min.", "r²SCAN+U single point with band energies, 2 runs (10 atoms, 98 k-points, spin-polarised): 1.7 min (bands at 37 k-points) and 2.1 min (bands at 44 k-points) on 16 vCPUs (Intel Xeon).", "r²SCAN+U single point with band energies (10 atoms, 16 k-points, bands at 11 k-points, spin-polarised): 98 s on 4 vCPUs (Intel Xeon).", "r²SCAN+U+SOC single point with band energies (10 atoms, 16 k-points, bands at 11 k-points): 3.3 min on 16 vCPUs (Intel Xeon).", "Together these used 6.7 vCPU-hours."]}}